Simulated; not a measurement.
{"formula": "Ag5Ga3", "space_group": "Pmm2", "property": "optical response and colour of a metal", "method": {"name": "r²SCAN", "program": "dft", "known_error": "In our tests on 21 metals, its reflectance near 633 nm missed the measured one by 4 percentage points in the median, but by 19 to 28 in copper, TiN and AuAl₂, and in an earlier test by 38 in VN."}, "notes": ["The spectrum is that of independent particles, without local fields or spin–orbit coupling. The free electrons' damping isn't calculated, but taken as 0.1 eV. The transitions between bands are smeared by 0.1 eV, and their lifetimes, which would smooth peaks and dips, are left out.", "A reflectance is a flat surface's at normal incidence, and the colour is that of its mirror reflection in daylight. They and ε are means over polarisations. The film is free-standing and has that mean ε, and the sunlight is AM1.5G. The sphere is far smaller than the wavelength, and a value for a range is a mean over photon energy.", "r²SCAN puts the filled d bands of Ag too high, so any transitions from them begin too low, in a true metal by some tenths of an eV.", "The lowest plasmon is taken as the first energy at which ε₁ rises through zero with an ε₂ under 2, or under 5 if that zero is sharp. The strongest peak of energy loss can lie far higher. Over 8 eV ε₁ often grazes zero, so the plasmon can be many eV wide, and another zero could have counted. Its energy hasn't been tested against measurement."], "values": {"unscreened_plasma_energy_of_free_electrons_eV": 7.34, "least_unscreened_plasma_energy_over_polarisations_eV": 6.91, "polarisation_of_plasmon_and_onset": "along a", "lowest_plasmon_eV": 9.42, "interband_onset_eV": null, "reflectance_percent": {"450 nm": 74, "550 nm": 76, "633 nm": 80, "650 nm": 81}, "permittivity_at_633_nm": {"ε1": -24, "ε2": 16}, "interband_ε2": {"0.5 eV": 116, "0.75 eV": 60, "1 eV": 49, "1.25 eV": 37, "1.5 eV": 26, "2 eV": 15, "3 eV": 8.0, "5 eV": 3.6}, "plasmonic_quality_−ε1/ε2_at_633_nm": 1.5, "colour_CIELAB": {"L*": 90, "a*": 1, "b*": 2, "C*": 2}, "sunlight_absorbed_by_an_opaque_piece_percent": 19, "daylight_through_a_10_nm_film_percent": 22, "width_of_hyperbolic_range_eV": 0.0, "absorption_of_a_small_sphere_in_water_um2_per_um3": {"400 to 700 nm": 11, "700 to 1350 nm": 2.0}, "mean_interband_ε2_from_800_to_2500_nm": 52}, "structure": {"cell": {"a": 2.868, "b": 5.762, "c": 8.238}, "sites": [["Ag", "1a", 0, 0, 0], ["Ag", "1a", 0, 0, 0.486], ["Ag", "1b", 0, 0.5, 0.4832], ["Ag", "2h", 0.5, 0.2495, 0.7431], ["Ga", "1b", 0, 0.5, 0.986], ["Ga", "2h", 0.5, 0.2529, 0.2363]], "relaxed_in": "r²SCAN", "starting_structure": "a calculated one from the Alexandria database"}, "ground_state": {"method": "r²SCAN", "program": "dft", "energy_above_hull_meV_per_atom": 51, "magnetic_order": "none"}, "notes_on_the_results": {"notes": ["The free electrons' plasma energy is 7.34 eV (7.9 along a, 7.2 along b and 6.9 along c). The plasmon is given for light polarised along a, where the crystal conducts best. With the transitions between bands, the lowest plasmon lies at 9.42 eV, where that polarisation's ε₁ rises through zero and ε₂, with the free electrons' part, is 1.6.", "For light polarised along a, the ε₂ of the transitions between bands is already over 1 at 0.3 eV, the lowest energy that is looked at, so no onset is given. A clear window, in which it stays under 1 just above the plasmon, is looked for only where the plasmon lies under 5 eV.", "At 633 nm, by axis, ε is −27 + 14i along a, −29 + 20i along b and −15 + 14i along c. Depending on the polarisation, it reflects 85% along a, 82% along b and 74% along c, a contrast of 11 points.", "The absorption of a small sphere of it in water has no strong, clear peak between 0.5 and 5 eV, but rises to 137 μm² per μm³ by 5 eV. The sphere's plasmon needs ε₁ near −3.5 and a small ε₂."]}, "run_times": {"this_property": ["r²SCAN single point with independent-particle optics (8 atoms, 440 k-points, 220-point k-mesh for the optics, 110 bands, k·p interpolation between the k-points): 1.8 min on 4 vCPUs (AMD EPYC)."]}}